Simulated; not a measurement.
{"what": "Modifying a surface, as before an etch: added Cl, on bare Au(111)", "coverage": "6 Cl atoms in the cell, which is 6.9 per nm², or 1/2 for each (1×1) cell of the unreconstructed face", "series": "The coverage changes, through 1, 3, 4, 6, 9, 12 and 18 in the cell.", "method": "Plane-wave PAW DFT in our DFT code, with a smooth cutoff centred on 570 eV, a shifted 4×4 mesh, a dipole correction, and Gaussian smearing of 0.2 eV, extrapolated to zero. Slabs and gases were relaxed in r²SCAN+rVV10. RPBE and rev-vdW-DF2 are single points on the r²SCAN+rVV10 structures and lattice, and of those only rev-vdW-DF2 has dispersion. The cell keeps the untreated lattice, so a modified layer can be strained. Energies have no zero-point, thermal or spin–orbit terms, and none is a barrier. Each slab's energy had a search for lower electronic states, spin-polarised ones included. Each gas is the lowest of a few shapes, in each functional's own lowest spin, which needn't be the measured ground state.", "starting_surface": "Au₆₀, over 87.4 Å². The slab was cut from the bulk crystal, with 5 atomic layers. The lowest 2 are held at the bulk's places. It lacks any reconstruction that needs a larger cell or another number of atoms, which the real clean face can have.", "search": "Basin hopping with short anneals, on the learned potentials PET-MAD-XS and PET-MAD-S (1.6), which have no spin, tried 11,417 structures, with the added atoms on the surface, in its bonds and beneath it. From the lowest, 200 more were tried on another learned potential. The lowest structures on like materials, at a lower coverage (repeated at other sites) and with other added elements were also tried here, first on a learned potential. The surface's own atoms could move, but none was added or lost. A structure didn't count if a molecule had come off, if two like added atoms had bonded, if one lay among the held atoms, or if it stood over 6 Å above the starting top. DFT calculated 20 of them and relaxed 17, with PET-MAD-S choosing the optimiser's steps. DFT ranked them without spin, apart from the few that had a search for lower states. The lowest in this cell needn't be the real surface's form, nor one that it can reach.", "known_errors": "This kind's check against measurements passed for structures, and missed for energies and levels. In r²SCAN+rVV10, 25 bond lengths of adatoms on metals, Si and Ge were off by a mean 1.3% (0.03 Å), and the commonest site was right in all 30 layers, though for I on Ni(100) the lowest structure was a rebuilt one, and not the measured overlayer. It overbound H, O, Cl and I on metals by a mean 12% of the bond to the free atom (0.41 eV in 14 cases, against a mark of 8%), and by 28% in the four with a halogen. On those 14, rev-vdW-DF2 erred by 12% and RPBE by 5%. They take the lowest calculated coverage, which can be below the measured one. In r²SCAN+rVV10, eight changes of a work function, ionisation energy or electron affinity were off by a mean 38% (0.51 eV, against a mark of 25%), and 11 of 12 measured signs were right. The largest error was 87% (2.6 eV), for O on diamond, where the search found a rebuilt layer that the real surface needn't have. Against nine measured enthalpies of reactions among main-group gases, the bare electronic energies were off by a mean 2% (0.16 eV) in r²SCAN+rVV10, 8% in RPBE, 5% in rev-vdW-DF2 and 2% in HSE06. Against four of tungsten's fluorides, which also lack spin–orbit coupling, r²SCAN+rVV10 overbound by a mean 7% (0.9 eV). Removal energies haven't been checked against measurements, and aren't etch rates. They can jump by several eV between coverages, with how well the hole heals. Of about 1,600 whose remaining atoms another calculation also reached, a fifth were over 10% lower with the rest in its lowest known form. RPBE's removal energies can be far below the others'. In one test each on Si, TiN and HfO₂, relaxing the slabs in RPBE at its own volume raised them by 1, 5 and 19% (up to 0.65 eV), which closed under a fifth of that difference. A second search, twice as hard and from another seed, ended over 0.05 eV a cell above or below the first in 3 of 78 plain overlayers, and in 33 of 76 rebuilt layers. Those 33 differed by a median 3% of the mean reaction energy (0.04 eV), and four by over 10%. On the same structures and one k-point, VASP differed from our DFT code by a mean 0.7% in both 173 reaction energies (0.01 eV) and 100 removal energies (0.03 eV). Lower structures can still have been missed. A rebuilt layer's shift of levels depends on the structure that its search ended in, which all the methods share. In 76 such layers a second search moved it by a mean 22% (0.24 eV) in r²SCAN+rVV10, and by up to 2 eV, with a change of sign. It moved 78 plain overlayers' shifts by a mean 4%, and seven of those by 0.05 to 0.5 eV.", "lowest_structure_in_r²SCAN+rVV10": "Back bonds broken in the cell: 8. Added atoms that lie beneath a neighbour: 0. Atoms other than H, N, O, S and halogens that lie over 1.2 Å from the starting places that they best match: 1 Au (up to 5.2 Å; 1 lifted by over 1.5 Å, and at most 2.4). New bonds among the surface's own atoms: 1 Au–Au.", "reaction_energies_eV (negative is downhill)": [{"reaction": "1/2 Cl₂(g) → Cl(surface)", "mean_from_the_starting_surface": {"r²SCAN+rVV10": -1.2, "RPBE": -0.54, "rev-vdW-DF2": -0.99}, "methods_on_its_sign": "they agree", "mean_from_4_to_6_in_the_cell": {"r²SCAN+rVV10": -1.04, "RPBE": -0.58, "rev-vdW-DF2": -0.91}}, {"reaction": "Cl(g) → Cl(surface)", "mean_from_the_starting_surface": {"r²SCAN+rVV10": -2.51, "RPBE": -1.83, "rev-vdW-DF2": -2.4}, "methods_on_its_sign": "they agree"}, {"reaction": "HCl(g) → Cl(surface) + 1/2 H₂(g)", "mean_from_the_starting_surface": {"r²SCAN+rVV10": -0.24, "RPBE": 0.37, "rev-vdW-DF2": -0.12}, "methods_on_its_sign": "they disagree, though the two with dispersion agree"}], "taking_off_an_atom": {"about": "The energy to take one atom of the surface into the gas, alone or with ligands from within 5 Å. PET-MAD-S ranked up to 12 unlike atoms that have enough within that reach, mostly with only their own and the nearest others, and DFT relaxed what the easiest of those left behind. That had no further search, so each value is an upper bound on its reaction's energy in this cell. A lone atom was taken from a modified site. Bonds and moves are net changes, since a like atom can drop into the hole. Only these products were tried.", "from_this_surface": [{"leaves_as": "Au(g)", "its_unpaired_electrons_in_r²SCAN+rVV10": 1, "energy_eV": {"r²SCAN+rVV10": 3.98, "RPBE": 2.35, "rev-vdW-DF2": 3.47}, "methods_on_the_sign": "they agree", "bonds_cut": {"Au–Au": 8, "Au–Cl": 1}, "net_bonds_gained_by_the_rest": {"Au–Cl": 1}, "atoms_tried": 10, "largest_move_of_the_rest_Å": 1.34}, {"leaves_as": "AuCl(g)", "its_unpaired_electrons_in_r²SCAN+rVV10": 0, "energy_eV": {"r²SCAN+rVV10": 3.1, "RPBE": 1.48, "rev-vdW-DF2": 2.66}, "methods_on_the_sign": "they agree", "bonds_cut": {"Au–Au": 2, "Au–Cl": 2}, "net_bonds_gained_by_the_rest": {"Au–Cl": 1}, "its_ligands": "It had 1 of its 1 ligand already.", "atoms_tried": 12, "largest_move_of_the_rest_Å": 1.15}, {"leaves_as": "AuCl₃(g)", "its_unpaired_electrons_in_r²SCAN+rVV10": 0, "energy_eV": {"r²SCAN+rVV10": 3.8, "RPBE": 1.33, "rev-vdW-DF2": 3.21}, "methods_on_the_sign": "they agree", "bonds_cut": {"Au–Au": 2, "Au–Cl": 4}, "net_bonds_gained_by_the_rest": {"Au–Cl": 1}, "its_ligands": "It had 2 of its 3 ligands, and took 1 from other atoms.", "atoms_tried": 12, "largest_move_of_the_rest_Å": 0.8}], "from_the_starting_surface": [{"leaves_as": "Au(g)", "its_unpaired_electrons_in_r²SCAN+rVV10": 1, "energy_eV": {"r²SCAN+rVV10": 4.62, "RPBE": 3.02, "rev-vdW-DF2": 4.09}, "methods_on_the_sign": "they agree", "bonds_cut": {"Au–Au": 9}, "atoms_tried": 1, "largest_move_of_the_rest_Å": 0.1}]}, "the_modified_layer": {"about": "All in r²SCAN+rVV10, as means over each group. For the surface's own atoms, two numbers are the values before and after the modification. Bonds are judged by distance. A back bond joins two of the starting surface's atoms, other than H and terminal groups, and counts as broken once it's 25% longer or another atom has gone into it. ICOHP (more negative for a stronger covalent bond, and not a bond energy) and the bond order ICOBI come from our DFT code's own, still provisional projection, and compare only between bonds of the same elements. Bader's charges are left out where their basins are in doubt. Löwdin's depend on the projection, and show only trends.", "added_atoms": [{"atoms": "6 Cl, bonded to 2 Au", "height_over_those_Å": 1.7, "Bader_charge_e": -0.37, "Löwdin_charge_e": -0.39, "Cl–Au": {"length_Å": 2.469, "range_Å": [2.29, 2.62], "ICOHP_eV": -1.71, "ICOBI": 0.28}}], "lowest_and_highest_added_atom_over_the_starting_top_Å": [1.71, 2.53], "mean_distance_to_the_nearest_like_added_atom_Å": {"Cl": 3.48}, "the_surface's_atoms": [{"atoms": "10 Au, bonded to 1 Cl of the added atoms", "rise_Å": -0.06, "Bader_charge_e": [-0.03, 0.15], "change_of_Löwdin_charge_e": 0.2, "back_bonds_an_atom": {"before": 9.0, "kept": 8.5, "broken": 0.5}, "kept_back_bonds": {"to": "Au", "length_Å": [2.907, 2.886], "ICOHP_eV": [-0.67, -0.67], "ICOBI": [0.106, 0.104]}}, {"atoms": "1 lifted Au, bonded to 2 Cl of the added atoms", "rise_Å": 2.44, "Bader_charge_e": [-0.04, 0.4], "change_of_Löwdin_charge_e": 0.37, "back_bonds_an_atom": {"before": 9.0, "kept": 1.0, "broken": 8.0, "new": {"Au": 1.0}}, "kept_back_bonds": {"to": "Au", "length_Å": [2.899, 3.013], "ICOHP_eV": [-0.74, -0.36], "ICOBI": [0.12, 0.056]}}], "broken_back_bonds_in_the_cell": 8}, "levels_eV": {"work_function_before_and_after": {"r²SCAN+rVV10": [5.27, 6.18], "RPBE": [4.99, 5.89], "rev-vdW-DF2": [5.44, 6.2]}, "its_change": {"r²SCAN+rVV10": 0.91, "RPBE": 0.9, "rev-vdW-DF2": 0.75}}, "other_structures": {"others_that_r²SCAN+rVV10_relaxed_to_within_0.01_to_0.2_eV_a_cell": 3, "some_with_other_sites_or_bonds (which needn't be the next lowest)": [{"r²SCAN+rVV10_energy_above_this_one_eV_a_cell": 0.21, "added_atoms": "5 Cl bonded to 2 Au; 1 Cl bonded to 3 Au, in an fcc hollow. Broken bonds of the surface's own: 0."}]}, "structure": {"about": "Relaxed in r²SCAN+rVV10, in Cartesian Å, and without its 36 deepest atoms.", "cell": [[10.044, 0.0, 0.0], [-5.022, 8.698, 0.0], [0.0, 0.0, 29.0]], "added": ["Cl 1.97 5.51 14.01", "Cl -3.58 6.38 13.98", "Cl -1.08 2.96 13.50", "Cl 0.07 8.32 13.29", "Cl 2.07 1.39 13.25", "Cl 5.14 2.97 13.18"], "others": ["Au 4.20 6.00 13.91", "Au -0.90 4.38 11.48", "Au 9.17 1.37 11.47", "Au 1.69 8.69 11.45", "Au 1.61 5.79 11.45", "Au 6.61 5.75 11.44", "Au 4.11 7.24 11.42", "Au -0.95 7.18 11.40", "Au 1.64 2.94 11.39", "Au 4.09 4.37 11.38", "Au -3.42 8.60 11.36", "Au 6.71 2.83 11.32", "Au -1.68 5.77 9.13", "Au 8.32 0.00 9.13", "Au 0.83 4.31 9.11", "Au 3.34 2.84 9.10", "Au 3.34 0.01 9.10", "Au 0.82 7.22 9.09", "Au 5.78 1.40 9.09", "Au 8.33 2.88 9.08", "Au 3.32 5.75 9.08", "Au 5.85 7.24 9.07", "Au 0.81 1.44 9.06", "Au 5.83 4.34 9.06"]}, "run_times": ["r²SCAN+rVV10 relaxation of the starting surface in our DFT code, with other functionals' single points (60 atoms): 2,122 s on 16 vCPUs (Intel Xeon).", "r²SCAN+rVV10 relaxations of a gas in our DFT code, with other functionals' single points, 7 runs (1 to 4 atoms): 29 to 2,242 s each on 8 vCPUs (AMD EPYC, AMD EPYC 9755).", "relaxations with the treatment undone, on the learned potential PET-MAD-S (1.6): 22 s on 32 vCPUs (AMD EPYC 9755).", "r²SCAN+rVV10 relaxations of the surfaces that products leave behind, in our DFT code, with other functionals' single points, 2 runs (59 to 64 atoms): 1,053 to 3,849 s each on 32 vCPUs (AMD EPYC).", "basin hopping on the learned potentials PET-MAD-XS and PET-MAD-S (1.6), 2 runs (66 atoms): 873 to 993 s each on 16 vCPUs (Intel Xeon).", "random changes to structures, with no calculation: 5 s on 4 vCPUs (AMD EPYC).", "relaxations with a learned potential, and not DFT, 4 runs (66 atoms): 1 to 16 s each on one shared H100.", "r²SCAN+rVV10 relaxations of a coverage's candidates in our DFT code, with other functionals' single points (66 atoms): 4,533 s on 32 vCPUs (AMD EPYC)."]}